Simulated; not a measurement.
{"series": "Al(Me-amd)* (Me-amd is N,N'-dimethylacetamidinate, C4H9N2), on the clean faces of conductors", "what_changes": "the face", "about": "These values are gathered from the members' own records, and the series may have further members that aren't given here. A pair of members is compared in the methods that have both. The methods disagree on it if two put it in opposite orders, each by more than any stated margin, and it's otherwise too close to tell if one is within that margin. Signs are counted likewise. A percentage is null where the mean size is within the margin. Agreement between methods doesn't show that they're right.", "quantities": [{"quantity": "the energy of Al(solid) + 4 CH4(g) + 2 NH3(g) → Al(Me-amd)* + 6.5 H2(g), in eV", "methods_and_checks": ["Plane-wave PAW DFT. rev-vdW-DF2 made the structures and vibrations, from starts that learned potentials proposed, and r²SCAN+rVV10, optB88-vdW and RPBE are single points on those structures. optB88-vdW is close kin to rev-vdW-DF2, so their agreement shows little, and RPBE has no dispersion, so it binds large fragments too weakly. A star marks what is adsorbed. Each fragment is alone in its cell on a clean face, where a film that grows is crowded and rough. Energies are electronic, with no zero-point energy unless they say so. Against 9 binding energies of H, O and small molecules on Ru, Rh and Ir, derived from measurements, the mean absolute error was 0.33 eV (29% of the mean size) in rev-vdW-DF2, 0.49 (43%) in r²SCAN+rVV10, 0.33 (29%) in optB88-vdW and 0.29 (25%) in RPBE. In rev-vdW-DF2, all of them were too strong. RPBE's error is mostly that of NH₃ and two alkanes, which it binds too weakly or not at all. In rev-vdW-DF2, 7 differences between them of over 0.2 eV (0.61 on average) were 25% off, and 100% had the right sign. So rev-vdW-DF2 missed our pass mark (0.2 eV and 25%, with differences under 50% off and 85% right in sign). Trends between faces are barely tested. No measured case had a halogen, a precursor or a large ligand, or was on Mo or a compound. In all 26 whole reactions that were checked against tabulated enthalpies (of metal halides, carbonyls and RuO₄), all four methods put the way from the gaseous precursor to the film too far uphill, by a mean 1.6 to 1.9 eV a molecule (47% to 57% of the mean size). Their spread doesn't show this error, and how it's shared among the steps is unknown."], "members": [{"member": "Al₃Sc(111)", "rev-vdW-DF2": 2.88, "r²SCAN+rVV10": 3.32, "optB88-vdW": 2.62, "RPBE": 4.53}, {"member": "Co(0001)", "rev-vdW-DF2": 2.02, "r²SCAN+rVV10": 2.53, "optB88-vdW": 1.76, "RPBE": 3.65}, {"member": "CoAl(110)", "rev-vdW-DF2": 1.68, "r²SCAN+rVV10": 2.09, "optB88-vdW": 1.47, "RPBE": 3.19}, {"member": "Cu(111)", "rev-vdW-DF2": 2.54, "r²SCAN+rVV10": 2.98, "optB88-vdW": 2.28, "RPBE": 4.1}, {"member": "Ir(111)", "rev-vdW-DF2": 1.02, "r²SCAN+rVV10": 1.33, "optB88-vdW": 0.77, "RPBE": 2.72}, {"member": "Ni(111)", "rev-vdW-DF2": 1.72, "r²SCAN+rVV10": 2.37, "optB88-vdW": 1.46, "RPBE": 3.37}, {"member": "NiAl(100)", "rev-vdW-DF2": 1.46, "r²SCAN+rVV10": 1.96, "optB88-vdW": 1.18, "RPBE": 3.85}, {"member": "NiAl(110)", "rev-vdW-DF2": 2.31, "r²SCAN+rVV10": 2.7, "optB88-vdW": 2.1, "RPBE": 3.78}, {"member": "Ni₂Al₃(10-11)", "rev-vdW-DF2": 2.21, "r²SCAN+rVV10": 2.78, "optB88-vdW": 1.93, "RPBE": 4.55}, {"member": "Rh(111)", "rev-vdW-DF2": 1.34, "r²SCAN+rVV10": 1.75, "optB88-vdW": 1.08, "RPBE": 3.04}, {"member": "RhAl(110)", "rev-vdW-DF2": 1.61, "r²SCAN+rVV10": 2.03, "optB88-vdW": 1.39, "RPBE": 3.12}, {"member": "Ru(0001)", "rev-vdW-DF2": 1.48, "r²SCAN+rVV10": 1.84, "optB88-vdW": 1.36, "RPBE": 4.34}, {"member": "Ru(10-11)", "rev-vdW-DF2": 0.67, "r²SCAN+rVV10": 0.95, "optB88-vdW": 0.6, "RPBE": 3.51}, {"member": "Ru(10-15)", "rev-vdW-DF2": 0.29, "r²SCAN+rVV10": 0.59, "optB88-vdW": 0.2, "RPBE": 2.73}, {"member": "RuAl(100)", "rev-vdW-DF2": 3.0, "r²SCAN+rVV10": 3.95, "optB88-vdW": 2.65, "RPBE": 5.15}, {"member": "RuAl(110)", "rev-vdW-DF2": 1.69, "r²SCAN+rVV10": 2.12, "optB88-vdW": 1.47, "RPBE": 3.25}, {"member": "η₂-CuAl(001)", "rev-vdW-DF2": 2.65, "r²SCAN+rVV10": 3.36, "optB88-vdW": 2.3, "RPBE": 4.97}, {"member": "θ-CuAl₂(001)", "rev-vdW-DF2": 2.73, "r²SCAN+rVV10": 3.33, "optB88-vdW": 2.43, "RPBE": 4.93}, {"member": "θ-CuAl₂(101)", "rev-vdW-DF2": 2.7, "r²SCAN+rVV10": 2.98, "optB88-vdW": 2.53, "RPBE": 4.47}], "agreement": {"margin": 0.05, "all methods but RPBE": {"on_each_member's_sign": {"agree": 19, "disagree": 0}, "on_each_pair's_order": {"agree": 157, "disagree": 4, "too_close_to_tell": 10}}, "all methods": {"on_each_member's_sign": {"agree": 19, "disagree": 0}, "on_each_pair's_order": {"agree": 135, "disagree": 27, "too_close_to_tell": 9}}, "r²SCAN+rVV10 against rev-vdW-DF2": {"on_each_member's_sign": {"agree": 19, "disagree": 0}, "on_each_pair's_order": {"agree": 160, "disagree": 1, "too_close_to_tell": 10}, "mean_difference": 0.472, "mean_absolute_difference_as_percent_of_the_mean_size": 24.9, "mean_absolute_difference_in_changes_between_members_as_percent_of_their_mean_size": 20.5}, "optB88-vdW against rev-vdW-DF2": {"on_each_member's_sign": {"agree": 19, "disagree": 0}, "on_each_pair's_order": {"agree": 162, "disagree": 0, "too_close_to_tell": 9}, "mean_difference": -0.233, "mean_absolute_difference_as_percent_of_the_mean_size": 12.3, "mean_absolute_difference_in_changes_between_members_as_percent_of_their_mean_size": 9.6}, "RPBE against rev-vdW-DF2": {"on_each_member's_sign": {"agree": 19, "disagree": 0}, "on_each_pair's_order": {"agree": 138, "disagree": 24, "too_close_to_tell": 9}, "mean_difference": 1.96, "mean_absolute_difference_as_percent_of_the_mean_size": 103.5, "mean_absolute_difference_in_changes_between_members_as_percent_of_their_mean_size": 58.0}}}]}